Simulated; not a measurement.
{"formula": "Mg2P2Se6", "space_group": "C2/m", "property": "spin–orbit splittings at the band edges", "method": {"name": "r²SCAN with spin–orbit coupling", "program": "dft", "known_error": "In our tests on 11 semiconductors with no atom heavier than tellurium, r²SCAN's split-off energies were typically 5% under the measured ones (in Carrier and Wei, arXiv:cond-mat/0403409), while its gaps are usually too narrow, and its spin splittings have had only one test against measurement (Sakano et al., arXiv:1205.3005)."}, "notes": ["The bands, and so the gap, were made self-consistent with spin–orbit coupling, with no atom moved.", "The crystal has an inversion, which with time reversal keeps every level twofold, so no band's spins are split.", "Coordinates of k are in the reciprocal axes of the conventional cell.", "The remaining notes are on the crystal's structure and ground state.", "The gap in r²SCAN+rVV10 is typically 20 to 30% too narrow, by our tests."], "structure": {"cell": {"a": 6.389, "b": 11.071, "c": 7.127, "beta": 106.97}, "sites": [["Mg", "4g", 0, 0.1671, 0], ["P", "4i", 0.447, 0, 0.8371], ["Se", "4i", 0.2512, 0, 0.2505], ["Se", "8j", 0.2468, 0.335, 0.2519]], "relaxed_in": "r²SCAN+rVV10", "starting_structure": "a calculated one from the Alexandria database"}, "values": {"r²SCAN_gap_without_the_coupling_eV": 2.34, "r²SCAN_gap_with_the_coupling_eV": 2.33, "valence_top_at": "near k = (0.33, 1, −0.33)", "conduction_bottom_at": "near k = (0.67, 0, −0.46)", "valence_spin_splitting_meV": 0, "valence_spin_splitting_coefficient_α_eV_Å": 0, "conduction_spin_splitting_meV": 0, "conduction_spin_splitting_coefficient_α_eV_Å": 0}, "ground_state": {"method": "r²SCAN+rVV10", "program": "dft", "energy_above_hull_meV_per_atom": 0, "magnetic_order": "none"}, "notes_on_the_results": {"notes": ["Without the coupling, neither edge is a threefold level that lies clear of the other bands, so no split-off energy is given."]}, "run_times": {"this_property": ["r²SCAN single point, 2 runs (10 atoms): 9 s (36 k-points) and 19 s (160 k-points) on 4 vCPUs (AMD EPYC).", "r²SCAN single point with band energies (10 atoms, 36 k-points, bands at 110 k-points): 8 s on 16 vCPUs (AMD EPYC).", "r²SCAN single point with band energies, 2 runs (10 atoms, 36 k-points): 19 s (bands at 70 k-points) and 20 s (bands at 71 k-points) on 4 vCPUs (AMD EPYC).", "r²SCAN+SOC single point with band energies (10 atoms, 36 k-points, with a search for the band edges over many further k-points): 13 s on 16 vCPUs (AMD EPYC).", "Together these used 10 vCPU-minutes."]}}